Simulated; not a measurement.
{"formula": "TlSbO3", "space_group": "P6_322", "property": "Bader charges", "method": {"name": "r²SCAN+rVV10, with Bader's analysis of the density", "program": "our DFT code", "known_error": "In our tests on over 100 crystals, our DFT code's and VASP's mean charges of an element differed by 0.01 e in the median, and by about 0.3 e at most, in perchlorates, where our DFT code's match a calculation with all the electrons."}, "notes": ["A Bader charge is not an oxidation state: in a salt it's usually smaller, and in an alloy it also counts how the atoms share the space.", "Our own script averages the atoms' charges, and gives any maximum of the density on a bond between two like atoms of a non-metal or metalloid to those atoms.", "The values leave out spin–orbit coupling.", "The remaining notes are on the crystal's structure and ground state.", "The gap in r²SCAN+rVV10 is typically 20 to 30% too narrow, by our tests."], "caution": "The crystal's structure or ground state is in some doubt; see the notes after the results.", "structure": {"cell": {"a": 5.323, "c": 14.025}, "sites": [["Tl", "4f", "1/3", "2/3", -0.0625], ["Sb", "2b", 0, 0, 0.25], ["Sb", "2c", "1/3", "2/3", 0.25], ["O", "12i", 0.0478, 0.3333, 0.171]], "relaxed_in": "r²SCAN+rVV10", "starting_structure": "a calculated one from the Materials Project"}, "values": {"mean_charges_e": {"Tl": 0.77, "Sb": 3.03, "O": -1.27}, "mean_basin_volumes_Å3": {"Tl": 30.2, "Sb": 9.2, "O": 15.0}}, "ground_state": {"method": "r²SCAN+rVV10", "program": "our DFT code", "energy_above_hull_meV_per_atom": 0, "magnetic_order": "none"}, "notes_on_the_results": {"notes": ["The remaining notes are on the crystal's structure and ground state.", "The crystal's relaxation moved far from the starting structure."]}, "run_times": {"this_property": ["Our DFT code, r²SCAN+rVV10 single point with Bader charges (20 atoms, 147 k-points): 35 s on 4 vCPUs (AMD EPYC)."]}}